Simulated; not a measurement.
{"material": "amorphous Sc₂O₃", "defect": "interstitial Cl", "method": "These results are calculated by density functional theory, in the hybrid HSE06 unless a key names another functional. The film is modelled by 6 periodic cells, with no surface, which were chosen from 11 for a low energy and a wide gap. First the learned potential PET-MAD-S 1.6 quenched them from the melt at about 300 K/ps, with springs to keep hot anions from pairing. r²SCAN then aged each by keeping whichever of over 100 local disturbances lowered it, and r²SCAN+rVV10 relaxed it to zero stress. Plain r²SCAN then relaxed its atoms once more. Each site is a random hollow of a cell. The film only relaxes about the defect, and isn't melted or annealed with it, so an impurity that was there during growth may be bonded otherwise. The search can move the defect by a bond or more, and to another place at each charge. Our plane-wave PAW DFT code relaxed each charge at fixed volume and spin, first in r²SCAN (500 eV) from distorted starts and from the neighbouring charges' structures, and then in HSE06 (450 eV) from the best of those, at Γ. Spin–orbit coupling and zero-point motion are left out. Charged cells have Kumagai and Oba's correction, and vertical levels that of Gake et al., both in our own code, with the film's dielectric constants from perturbation theory in r²SCAN, at Γ in one to three of its cells.", "known_error": "In our tests, mostly on vacancies, H and main-group guests in oxides and nitrides, a site's thermodynamic level in HSE06 moved by 0.05 eV in VASP at the same structures (root mean square), by 0.2 in a cell four times as large, and by 0.2 with 60% more starts, which moved a mean of six sites by 0.1. Most hardly moved, and a few by 1 eV or more. Those starts moved HSE06's vertical levels by 0.4 eV, and formation energies in both HSE06 and r²SCAN by 0.2, apart from two sites in Si₃N₄. Where we compared them, HSE06's gaps of such cells lay from about 1.5 eV under measured ones (SiO₂ and AlN) to about 1 over (Nb₂O₅), so whether a level near an edge is in a real film's gap isn't settled.", "check_against_measurements": "In HSE06, eleven vertical levels in amorphous oxides were 0.9 eV from measured absorption, photoemission and detrapping energies (root mean square), which misses our bar of 0.6, though an absorption also has the attraction that these leave out. The error in a change was 1.2 eV, against 2.1 for predicting none. HSE06's thermodynamic levels in two silicate glasses failed against redox potentials in melts: under 80% of pairs were in order, and changes were worse than predicting none. A melt compensates each charge and these cells don't, and the errors follow the defect's charge, by about 1 eV for each unit.", "definitions": "A level is the Fermi level at which two relaxed charges are equal in energy, whatever barrier lies between them. A vertical level keeps the atoms of its first charge, and has no attraction between electron and hole. Each method's edges are its own highest filled and lowest empty levels of the same cell with nothing added. They can be tail states, and they and the film's own traps can lie on the miscoordinated atoms that a fast quench leaves. U is the level at which a charge gains an electron less that at which it loses one. It is given only at sites where every carrier is on or beside the defect, so its mean needn't be the difference of the mean levels. A carrier counts as spread if under about half of it lies in a sphere of 15 atoms' volume. So small a cell can't hold a shallow, hydrogen-like state. A state with no unpaired electron is spin-restricted. Each method has its own state of each charge, which is the lowest that it found, except that one with a spread carrier has to be 0.7 eV lower to count, and one with a carrier trapped elsewhere 0.5 eV. Charges that weren't tried can be lower, as the film itself can trap further carriers. A bond is any contact within 0.45 Å of the covalent radii's sum that no third atom bridges at over 80°. Formation energies have the Fermi level at the method's own valence edge, and exchange atoms with Cl₂ molecules. They leave out what the glass itself gained, where undoing the defect shows a gain. An atom's spin or share is that in its Voronoi cell.", "charges_tried": ["+1", "0", "−1"], "site": "5 of 6", "place_angstrom": [1.5, 1.5, 9.06], "the_host_cells_atoms_by_number_of_bonds_in_r2scan": {"O": {"3": 8, "4": 53, "5": 2}, "Sc": {"5": 11, "6": 26, "7": 5}}, "structure_before_relaxing_made_from_the_r2scan_host": {"lattice_angstrom": [[10.518, -0.123, 0.108], [-0.118, 10.982, 0.083], [0.105, 0.084, 10.846]], "positions_angstrom": {"O1": [6.5, -0.03, 3.46], "O2": [6.84, 2.67, 5.05], "O3": [3.23, 4.29, 2.77], "O4": [3.95, -0.95, 3.33], "O5": [5.04, 7.86, 0.3], "O6": [5.99, 0.11, 6.39], "O7": [1.18, 1.28, 5.27], "O8": [9.23, 2.09, 10.16], "O9": [8.89, 8.97, 6.63], "O10": [5.4, 5.91, -1.46], "O11": [10.9, 10.58, 10.19], "O12": [6.25, -0.32, 0.74], "O13": [9.0, -0.37, 1.39], "O14": [6.27, 8.39, 5.98], "O15": [8.16, 3.49, 7.5], "O16": [5.26, 9.25, 8.31], "O17": [3.16, 1.71, 8.37], "O18": [5.86, 2.42, 2.44], "O19": [6.55, 3.13, 10.33], "O20": [8.63, 0.66, 7.03], "O21": [10.67, 5.75, 2.15], "O22": [0.53, 10.8, 7.45], "O23": [5.48, 3.18, 7.77], "O24": [0.5, 2.74, 8.07], "O25": [7.52, 6.22, 3.82], "O26": [0.6, 2.98, 2.21], "O27": [2.74, 4.35, 7.74], "O28": [1.46, 2.12, 10.8], "O29": [7.48, 7.95, 8.78], "O30": [11.72, 0.1, 1.99], "O31": [9.42, 0.78, 4.06], "O32": [5.35, 4.83, 4.64], "O33": [3.49, 9.95, 0.95], "O34": [5.79, 8.33, 3.07], "O35": [3.35, 1.62, 3.09], "O36": [3.02, 10.1, 9.26], "O37": [5.55, 5.5, 1.45], "O38": [8.7, 8.67, 3.5], "O39": [9.23, 3.96, 4.58], "O40": [8.34, 5.58, 9.3], "O41": [8.46, 2.61, 1.83], "O42": [0.13, 5.57, 7.64], "O43": [3.38, 10.1, 5.92], "O44": [1.27, 3.91, 5.24], "O45": [11.55, 6.57, 4.77], "O46": [8.19, 5.34, 1.13], "O47": [3.52, 7.18, 3.81], "O48": [-0.1, 8.02, 9.47], "O49": [8.73, 6.26, 6.18], "O50": [6.28, 5.56, 6.9], "O51": [2.6, 6.85, 1.38], "O52": [7.87, 8.06, 0.92], "O53": [2.52, 6.78, 9.68], "O54": [5.7, 11.73, 9.17], "O55": [8.25, 10.55, 9.48], "O56": [1.39, 8.05, 7.1], "O57": [3.48, 4.03, 10.62], "O58": [3.83, 2.79, 5.69], "O59": [3.76, 6.68, 6.73], "O60": [0.93, 9.63, 4.45], "O61": [-0.04, 8.36, 1.3], "O62": [3.76, 12.43, 0.53], "O63": [0.44, 4.79, 10.35], "Sc64": [4.93, 9.73, 10.27], "Sc65": [2.27, 8.16, 5.33], "Sc66": [4.77, 0.51, 2.03], "Sc67": [1.0, 6.9, 11.03], "Sc68": [4.08, 6.03, 10.86], "Sc69": [-0.15, 9.83, 2.69], "Sc70": [2.46, 0.13, 4.19], "Sc71": [1.27, 9.39, 8.56], "Sc72": [10.0, 0.84, 8.66], "Sc73": [1.88, 3.52, 9.44], "Sc74": [7.03, 6.83, 10.56], "Sc75": [2.06, 2.59, 6.62], "Sc76": [2.07, 5.88, 3.12], "Sc77": [4.53, 3.13, 3.89], "Sc78": [4.14, 10.96, 7.67], "Sc79": [3.9, 8.4, 2.1], "Sc80": [8.91, 6.89, 2.31], "Sc81": [9.2, 7.08, 8.05], "Sc82": [5.51, 6.31, 3.33], "Sc83": [9.27, 9.21, -0.13], "Sc84": [2.1, 6.3, 7.84], "Sc85": [7.44, 4.71, 5.33], "Sc86": [7.19, 9.55, 2.24], "Sc87": [7.39, 1.07, 10.39], "Sc88": [6.74, 4.52, 8.58], "Sc89": [9.63, 4.0, 8.81], "Sc90": [10.09, -0.31, 5.8], "Sc91": [7.99, 7.82, 5.19], "Sc92": [4.67, 2.43, 9.55], "Sc93": [5.48, 7.33, 7.62], "Sc94": [4.44, 4.57, 6.56], "Sc95": [2.24, 11.23, 10.89], "Sc96": [7.3, 9.84, 7.71], "Sc97": [10.63, 2.53, 4.25], "Sc98": [6.94, 1.9, 6.86], "Sc99": [2.62, 2.8, 1.51], "Sc100": [7.62, 1.66, 3.51], "Sc101": [6.74, 3.82, 1.28], "Sc102": [9.84, 4.16, 1.33], "Sc103": [5.27, 9.84, 4.9], "Sc104": [-0.06, 5.33, 5.59], "Sc105": [-0.33, 1.41, 0.99], "Cl106": [1.5, 1.5, 9.06]}}, "gap_in_hse06_ev": 5.32, "gap_in_r2scan_ev": 4.04, "levels": [{"charges": "+1/0", "above_valence_edge_in_hse06_ev": 2.08, "below_conduction_edge_in_hse06_ev": 3.24, "above_valence_edge_in_r2scan_ev": 1.15, "notes_on_hse06": ["Here a carrier lies mainly on the film's atoms beyond the defect's first neighbours at charge +1 and 0, in a trap that the film has anyway or that the defect made."]}, {"charges": "0/−1", "above_valence_edge_in_hse06_ev": 1.55, "below_conduction_edge_in_hse06_ev": 3.77, "above_valence_edge_in_r2scan_ev": 0.83, "notes_on_hse06": ["Here a carrier lies mainly on the film's atoms beyond the defect's first neighbours at charge 0, in a trap that the film has anyway or that the defect made."]}, {"charges": "+1/−1", "above_valence_edge_in_hse06_ev": 1.81, "below_conduction_edge_in_hse06_ev": 3.51, "above_valence_edge_in_r2scan_ev": 0.99, "notes_on_hse06": ["Here a carrier lies mainly on the film's atoms beyond the defect's first neighbours at charge +1, in a trap that the film has anyway or that the defect made."]}], "states_in_hse06": [{"charge": "+1", "unpaired_electrons": 0, "carriers": "some trapped elsewhere in the film", "lowest_of_the_charges_tried_at_fermi_levels": "below 1.81 eV", "formation_energy_in_hse06_ev": -0.7, "formation_energy_in_r2scan_ev": -0.12, "correction_included_in_hse06_ev": 0.3, "bonds_of_the_added_Cl": "Sc at 2.52, Sc at 2.52, Sc at 2.62, Sc at 2.64, Sc at 2.93 Å", "new_bonds_between_anions": ["O17–O43 at 1.46 Å"], "trapped_pairs": [{"what": "two holes, in a new bond", "mainly_on": [{"atom": "O17", "from_the_added_atom_angstrom": 3.0, "bonds": "O at 1.46, Sc at 2.10, Sc at 2.23 Å"}, {"atom": "O43", "from_the_added_atom_angstrom": 3.8, "bonds": "O at 1.46, Sc at 2.15, Sc at 2.17, Sc at 2.25 Å"}]}], "other_minima": [{"uncorrected_energy_over_this_in_hse06_ev": 0.27, "unpaired_electrons": 0}], "unpaired_electrons_tried_in_either_method": [0, 2], "starts": {"HSE06": 2, "r²SCAN": 20}, "largest_force_ev_per_angstrom": 0.029, "relaxed_positions_of_atoms_that_moved_over_0.15_angstrom": {"O4": [3.82, -0.98, 3.43], "O6": [6.19, -0.04, 6.43], "O7": [1.06, 1.43, 5.16], "O10": [5.51, 6.01, -1.43], "O14": [6.2, 8.24, 5.88], "O16": [5.55, 9.12, 8.46], "O17": [3.53, -0.1, 5.82], "O29": [7.97, 8.16, 9.11], "O36": [3.16, 9.96, 9.3], "O43": [3.6, 9.46, 6.18], "O44": [1.21, 4.11, 4.94], "O45": [11.3, 6.7, 4.56], "O48": [0.11, 7.99, 9.46], "O53": [2.59, 6.64, 9.68], "O55": [8.38, 10.68, 9.53], "O58": [3.7, 2.91, 5.63], "Sc64": [4.98, 9.63, 10.38], "Sc65": [2.06, 8.16, 5.19], "Sc70": [2.31, 0.27, 3.99], "Sc74": [7.19, 6.85, 10.52], "Sc75": [1.87, 2.88, 6.36], "Sc78": [4.47, 10.69, 7.71], "Sc81": [9.36, 7.13, 8.03], "Sc92": [4.83, 2.49, 9.72], "Sc96": [7.49, 9.87, 7.83], "Sc97": [10.46, 2.6, 4.12], "Sc102": [9.79, 4.12, 1.19], "Sc104": [-0.16, 5.44, 5.49], "Cl106": [2.98, 1.52, 8.31]}}, {"charge": "0", "unpaired_electrons": 1, "carriers": "some trapped elsewhere in the film", "formation_energy_in_hse06_ev": 1.38, "formation_energy_in_r2scan_ev": 1.02, "bonds_of_the_added_Cl": "Sc at 2.52, Sc at 2.54, Sc at 2.63, Sc at 2.69, Sc at 2.97 Å", "atoms_with_most_spin": [{"atom": "O17", "spin": 0.75, "from_the_added_atom_angstrom": 3.0, "bonds": "Sc at 2.10, Sc at 2.11, Sc at 2.32 Å"}, {"atom": "O43", "spin": 0.23, "from_the_added_atom_angstrom": 4.0, "bonds": "Sc at 2.09, Sc at 2.16, Sc at 2.17, Sc at 2.17 Å"}], "unpaired_electrons_tried_in_either_method": [1], "starts": {"HSE06": 2, "r²SCAN": 17}, "largest_force_ev_per_angstrom": 0.038, "relaxed_positions_of_atoms_that_moved_over_0.15_angstrom": {"O3": [2.98, 4.26, 2.67], "O5": [5.1, 7.69, 0.23], "O6": [6.28, -0.11, 6.41], "O7": [1.04, 1.48, 5.16], "O10": [5.82, 5.25, -0.48], "O11": [11.02, 10.47, 10.14], "O14": [6.11, 8.07, 5.47], "O15": [8.05, 3.6, 7.42], "O16": [5.6, 9.03, 8.37], "O17": [3.78, 0.31, 5.67], "O19": [6.64, 2.91, 10.36], "O20": [8.73, 0.78, 7.13], "O26": [0.51, 2.96, 2.09], "O29": [8.05, 8.22, 9.2], "O31": [9.29, 0.9, 4.07], "O32": [5.45, 4.93, 4.89], "O34": [5.72, 8.44, 2.92], "O36": [3.19, 9.91, 9.23], "O37": [5.31, 5.36, 2.09], "O43": [3.78, 9.18, 6.27], "O44": [1.16, 4.16, 4.96], "O45": [11.26, 6.77, 4.56], "O48": [0.16, 7.94, 9.49], "O49": [8.6, 6.29, 6.3], "O50": [5.9, 5.82, 7.43], "O53": [2.66, 6.48, 9.73], "O54": [5.81, 11.65, 9.1], "O55": [8.45, 10.7, 9.56], "O56": [1.19, 7.98, 7.07], "O58": [3.67, 3.08, 5.54], "O59": [3.41, 6.52, 6.55], "O60": [0.92, 9.78, 4.49], "Sc64": [5.0, 9.58, 10.31], "Sc68": [4.14, 5.9, 11.12], "Sc70": [2.4, 0.34, 4.09], "Sc72": [10.16, 0.88, 8.69], "Sc74": [7.19, 6.9, 10.55], "Sc75": [1.88, 2.92, 6.35], "Sc77": [4.49, 3.42, 3.74], "Sc78": [4.45, 10.65, 7.6], "Sc82": [5.59, 6.52, 3.68], "Sc87": [7.52, 1.07, 10.5], "Sc92": [4.86, 2.38, 9.7], "Sc93": [5.03, 7.59, 7.06], "Sc96": [7.51, 9.92, 7.93], "Sc97": [10.45, 2.63, 4.11], "Sc100": [7.5, 1.75, 3.48], "Sc101": [6.58, 4.02, 1.22], "Sc102": [9.71, 4.13, 1.17], "Sc104": [-0.18, 5.5, 5.48], "Cl106": [2.98, 1.5, 8.27]}}, {"charge": "−1", "unpaired_electrons": 0, "lowest_of_the_charges_tried_at_fermi_levels": "above 1.81 eV", "formation_energy_in_hse06_ev": 2.93, "formation_energy_in_r2scan_ev": 1.85, "correction_included_in_hse06_ev": -0.14, "bonds_of_the_added_Cl": "Sc at 2.53, Sc at 2.54, Sc at 2.65, Sc at 2.70, Sc at 3.00 Å", "unpaired_electrons_tried_in_either_method": [0], "starts": {"HSE06": 1, "r²SCAN": 12}, "largest_force_ev_per_angstrom": 0.058, "relaxed_positions_of_atoms_that_moved_over_0.15_angstrom": {"O3": [2.95, 4.26, 2.62], "O4": [3.81, -0.95, 3.39], "O5": [5.09, 7.66, 0.2], "O6": [6.35, -0.18, 6.43], "O7": [1.04, 1.53, 5.21], "O10": [5.82, 5.23, -0.46], "O11": [11.01, 10.46, 10.1], "O14": [6.11, 8.06, 5.44], "O15": [8.04, 3.58, 7.43], "O16": [5.61, 9.01, 8.37], "O17": [4.02, 0.44, 5.63], "O19": [6.62, 2.9, 10.37], "O20": [8.75, 0.78, 7.12], "O25": [7.67, 6.31, 3.86], "O26": [0.49, 2.95, 2.08], "O29": [8.07, 8.2, 9.21], "O31": [9.32, 0.9, 4.04], "O32": [5.49, 4.92, 4.89], "O34": [5.73, 8.41, 2.86], "O36": [3.17, 9.9, 9.21], "O37": [5.31, 5.3, 2.13], "O42": [0.11, 5.52, 7.5], "O43": [3.78, 9.05, 6.33], "O44": [1.15, 4.2, 4.91], "O45": [11.24, 6.8, 4.54], "O48": [0.17, 7.92, 9.5], "O49": [8.59, 6.29, 6.3], "O50": [5.93, 5.8, 7.41], "O53": [2.65, 6.47, 9.75], "O54": [5.84, 11.67, 9.07], "O55": [8.45, 10.69, 9.55], "O56": [1.17, 7.96, 7.07], "O58": [3.6, 3.22, 5.47], "O59": [3.42, 6.47, 6.57], "O60": [0.98, 9.83, 4.52], "Sc64": [4.98, 9.55, 10.28], "Sc68": [4.14, 5.88, 11.14], "Sc70": [2.58, 0.41, 4.33], "Sc72": [10.16, 0.88, 8.67], "Sc74": [7.19, 6.89, 10.56], "Sc75": [1.86, 3.0, 6.34], "Sc77": [4.47, 3.47, 3.7], "Sc78": [4.4, 10.64, 7.5], "Sc81": [9.35, 7.12, 8.07], "Sc82": [5.63, 6.53, 3.68], "Sc85": [7.44, 4.63, 5.51], "Sc92": [4.84, 2.36, 9.68], "Sc93": [5.04, 7.59, 7.05], "Sc96": [7.51, 9.9, 7.93], "Sc97": [10.45, 2.63, 4.11], "Sc99": [2.53, 2.68, 1.46], "Sc100": [7.49, 1.74, 3.48], "Sc101": [6.59, 3.99, 1.22], "Sc102": [9.7, 4.14, 1.18], "Sc104": [-0.2, 5.54, 5.46], "Cl106": [2.97, 1.5, 8.22]}}]}